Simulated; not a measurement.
{"formula": "VCo6Si", "space_group": "P4/mmm", "property": "orbital make-up of the electronic states", "method": {"name": "r²SCAN, with Löwdin's projections of the states", "program": "our DFT code", "known_error": "In our tests on 61 crystals, our DFT code and VASP agreed within 0.05 eV on a centre and 1 point on a share nine times in ten, but another choice of orbitals often changes a share by 10 to 60% of itself, and typically moves a centre by 0.1 eV, or by 0.3 for an early metal's d and 0.7 for a metal's p."}, "notes": ["Our DFT code projects the states on free atoms' orbitals, made orthogonal by Löwdin's method, and our own script averages over energy, so counts and shares are approximate.", "A shell's centre is the mean energy of the middle 80% of its filled states, over all its element's atoms, and its marks are the means around their 10% and 90% points. Its count includes its share of the bonds, so a formally empty shell has one too.", "Energies are from the Fermi level, and states are counted down to −12 eV, or −17 for V 3d and Si 3p. A shell may have gaps between its marks, so its centre is a mean and needn't be a level. Weight in a distant band can pull a mark far out, and the centre too.", "Densities of states are of both spins, and are converged to about 5%, except beside narrow peaks and in dips. Those at the Fermi level are averaged over about 0.1 eV, so beside a steep edge they take in its tail.", "The rest of the states lies in shells that aren't named, such as most elements' outer s, or in no orbital, as between the atoms. Most metals' empty p shells aren't projected on, so their neighbours' counts and shares take in part of that weight.", "The remaining notes are on the crystal's structure and ground state.", "r²SCAN puts the magnetic metals Cr, Fe and Co too low in energy beside many of their compounds, so one that has been made can seem unstable, most of all where that element is among its competing phases.", "r²SCAN can give a metal moments that are too large, or that the real one lacks, and can choose the wrong order."], "structure": {"cell": {"a": 4.942, "c": 3.557}, "sites": [["V", "1a", 0, 0, 0], ["Co", "2f", 0, 0.5, 0], ["Co", "4k", 0.2517, 0.2517, 0.5], ["Si", "1c", 0.5, 0.5, 0]], "relaxed_in": "r²SCAN", "starting_structure": "a calculated one from the Alexandria database"}, "values": {"filled_shells": {"V 3d": {"electrons_per_atom": 3.9, "centre_eV": -2.81, "lower_mark_eV": -4.9, "upper_mark_eV": -0.8}, "Co 3d": {"electrons_per_atom": 7.8, "centre_eV": -2.71, "lower_mark_eV": -4.8, "upper_mark_eV": -0.8}, "Si 3p": {"electrons_per_atom": 3.2, "centre_eV": -5.08, "lower_mark_eV": -7.4, "upper_mark_eV": -1.5}}, "states_at_the_fermi_level_per_eV_per_atom": 0.96, "mean_states_per_eV_per_atom_in_ranges_from_the_fermi_level": {"−1.5 to 0 eV": 1.02, "−0.3 to 0 eV": 0.79, "0 to 0.3 eV": 1.01, "0 to 1.5 eV": 1.12}, "shares_at_the_fermi_level_percent": {"Co 3d": 83, "V 3d": 6, "Si 3p": 5, "the rest": 6}, "states_at_the_fermi_level_per_eV_per_atom_of_its_element": {"V 3d": 0.48, "Co 3d": 1.06, "Si 3p": 0.41}}, "ground_state": {"method": "r²SCAN", "program": "our DFT code", "energy_above_hull_meV_per_atom": 148, "magnetic_order": "ferrimagnetic"}, "notes_on_the_results": {"notes": ["Within 1.5 eV of the Fermi level the density of states, per eV and atom and averaged over about 0.1 eV, is highest (1.71) at +1.10 eV. It stays above half of that from −0.08 to +1.38 eV. Within 1.5 eV of the Fermi level it is lowest (0.64) at −0.30 eV."]}, "run_times": {"this_property": ["Our DFT code, r²SCAN single point with density of states (8 atoms, 490 k-points, 3,042-point k-mesh for the density of states, spin-polarised): 39 s on 16 vCPUs (AMD EPYC)."]}}